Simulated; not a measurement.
{"formula": "Ca5Ag2", "space_group": "C2/c", "property": "orbital make-up of the electronic states", "method": {"name": "r²SCAN, with Löwdin's projections of the states", "program": "our DFT code", "known_error": "In our tests on 61 crystals, our DFT code and VASP agreed within 0.05 eV on a centre and 1 point on a share nine times in ten, but another choice of orbitals often changes a share by 10 to 60% of itself, and typically moves a centre by 0.1 eV, or by 0.3 for an early metal's d and 0.7 for a metal's p."}, "notes": ["Our DFT code projects the states on free atoms' orbitals, made orthogonal by Löwdin's method, and our own script averages over energy, so counts and shares are approximate.", "A shell's centre is the mean energy of the middle 80% of its filled states, over all its element's atoms, and its marks are the means around their 10% and 90% points. Its count includes its share of the bonds, so a formally empty shell has one too.", "Energies are from the Fermi level, and states are counted down to −12 eV. A shell may have gaps between its marks, so its centre is a mean and needn't be a level. Weight in a distant band can pull a mark far out, and the centre too.", "Densities of states are of both spins, and are converged to about 5%, except beside narrow peaks and in dips. Those at the Fermi level are averaged over about 0.1 eV, so beside a steep edge they take in its tail.", "The empty d shell of Ca is projected on for the shares, and not for the counts.", "The d shell of Ca is wide enough to take in part of the neighbours' states, so its weight at the Fermi level can be too high."], "caution": "Some of these results are doubtful; see the notes after them.", "values": {"filled_shells": {"Ag 4d": {"electrons_per_atom": 9.9, "centre_eV": -5.17, "lower_mark_eV": -5.3, "upper_mark_eV": -5.1}}, "states_at_the_fermi_level_per_eV_per_atom": 0.82, "mean_states_per_eV_per_atom_in_ranges_from_the_fermi_level": {"−1.5 to 0 eV": 0.51, "−0.3 to 0 eV": 0.69, "0 to 0.3 eV": 0.92, "0 to 1.5 eV": 1.07}, "shares_at_the_fermi_level_percent": {"Ca 3d": 56, "Ag 4d": 1, "the rest": 43}, "states_at_the_fermi_level_per_eV_per_atom_of_its_element": {"Ca 3d": 0.65, "Ag 4d": 0.026}}, "structure": {"cell": {"a": 17.22, "b": 6.956, "c": 7.859, "beta": 97.5}, "sites": [["Ca", "4e", 0, 0.0811, 0.25], ["Ca", "8f", 0.0918, 0.3905, 0.9228], ["Ca", "8f", 0.2188, 0.0808, 0.3134], ["Ag", "8f", 0.1094, 0.2029, 0.5786]], "relaxed_in": "r²SCAN", "starting_structure": "a calculated one from the Alexandria database"}, "ground_state": {"method": "r²SCAN", "program": "our DFT code", "energy_above_hull_meV_per_atom": 2, "magnetic_order": "none"}, "notes_on_the_results": {"notes": ["Within 1.5 eV of the Fermi level the density of states, per eV and atom and averaged over about 0.1 eV, is highest (1.30) at +1.30 eV. Within 1.5 eV of the Fermi level it is lowest (0.37) at −1.35 eV.", "The rest of the states lies in shells that aren't named, such as most elements' outer s, or in no orbital, as between the atoms. At the Fermi level it is so large that the named shells are a poor description. Most metals' empty p shells aren't projected on, so their neighbours' counts and shares take in part of that weight."]}, "run_times": {"this_property": ["Our DFT code, r²SCAN single point with density of states, 2 runs (14 atoms, 180 k-points, 900-point k-mesh for the density of states): 58 to 81 s each on 16 vCPUs (AMD EPYC).", "Of these, the runs added for the analysis of the shells (methods run: r²SCAN) used 22 vCPU-minutes.", "Of these, the runs added for the analysis of the Fermi level (methods run: r²SCAN) used 15 vCPU-minutes.", "A calculation may also rest on runs that weren't added for it."]}}